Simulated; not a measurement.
{"property": "core-level binding energies and their shifts (XPS)", "surface": "amorphous Si₂N₂O with 1.7 NH₂, 3.4 OH and 3.4 NH per nm²", "species": "HfCl4 (hafnium tetrachloride), adsorbed whole. Its Hf is bonded to 2 N of the surface. It accepts 2 hydrogen bonds.", "structure_from": "r²SCAN+rVV10 in our DFT code relaxed it, after a search with a learned potential. It's the lowest structure found in which the adsorbate stays whole, and its reactions, which may lead lower, weren't searched for. In that functional it lies at -1.81 eV from the clean slab and the free adsorbate.", "series": ["Core levels after adsorption of compounds of Hf on amorphous Si₂N₂O with 1.7 NH₂, 3.4 OH and 3.4 NH per nm², changing the ligands", "Core levels after adsorption of the compounds MCl4 on amorphous Si₂N₂O with 1.7 NH₂, 3.4 OH and 3.4 NH per nm², changing the central atom M"], "slab": "The slab was cut from a glass that learned NEP potentials quenched from the melt, and that r²SCAN+rVV10 relaxed to zero stress. Its lower part is held, and the cut bonds there are capped with H. The learned PET-MAD-S 1.6 annealed both the glass and the slab's top, and r²SCAN+rVV10 then chose among several forms. Here its cell has 38 N, 18 O, 35 Si, 24 H, Hf and 4 Cl in all, on 1.18 nm², which makes 0.85 of the added species per nm². This is one patch of 1.2 nm² of one glass, whose sites differ from each other and from other patches'. Its top has tetrahedra that share an edge, which may be unusually reactive. The clean face is metastable, as a rearranged form of a slab of 115 atoms lies about 2.6 eV lower in r²SCAN+rVV10.", "definition": "A binding energy is the energy that takes one electron out of that atom's core shell, with the other electrons relaxed and the nuclei held, as in the main line of an X-ray photoelectron spectrum (XPS). It counts from the clean face's vacuum level, with the substrate's own lines held where they are on the clean face, as spectra are aligned in practice. A measured spectrum counts from the sample's Fermi level, and so lies several eV lower, so it's the distances between the lines here, the substrate's included, that compare with one. A shift is this line less the other, so that a positive one is a higher binding energy. Its initial-state part is the change in the depth of the shell's Kohn–Sham level without a hole, and its final-state part is the rest, which is negative where the hole is better screened. Satellites, multiplets and vibrations are left out.", "method": "Plane-wave PAW DFT in VASP 6.6.1, in r²SCAN, HSE06 and PBEsol, all on that one structure, with a cutoff of 450 eV, real-space projectors, Gaussian smearing of 0.05 eV, the Γ point, and the Coulomb kernel cut off across the vacuum. The PAW files are N_GW, O, Si_GW, H, Hf_sv_GW and Cl_GW. Each energy is the difference of two self-consistent total energies, with and without the hole (ΔSCF). The hole is spherical and has no spin, and the rest of the core is frozen. The runs have no spin. The electron leaves the slab. Our own classical correction turns the thin slab, with a hole in every cell, into a thick solid with one hole. It treats the hole as a charge in a layered dielectric (after Komsa and Pasquarello, Phys. Rev. Lett. 110, 095505, 2013), whose permittivity is the slab's own answer to a field in r²SCAN. With a hole the bands' fillings are held, with few or no empty bands, so VASP's warnings of too few bands and of their order are expected. The energy is minimised until a step gains under 3 meV, or for at most 16 steps (twice, if those still gain over 30), in PBEsol from the ground state's orbitals, and then in each other functional from the last one's. That aims at the state which grows out of the ground state, though where the hole pulls an empty level down, electrons can drift into it. Charges are Bader's, from critic2, and count the hole's own. They're only a rough guide to a shift, since a hole makes its atom's basin swell, and the border between two atoms of one element moves easily. So a species' gain of Bader electrons overstates what the hole draws from the slab, most of all where its atom is bonded to the surface. A bond here is a distance within about 0.4 Å of the sum of two covalent radii.", "scale": "The calculation gives only differences, so each functional is made to match one measured line of each element, which no shift depends on: Hf 4f7/2 at 14.2 eV from the Fermi level in hafnium (as given by the X-Ray Data Booklet), with HSE06 made to match r²SCAN on HfCl4 gas instead; Cl 2p3/2 at 207.39 eV in HCl gas (as given by Beach, 1985); N 1s at 405.52 eV in NH3 gas (as given by Jana and Herbert, 2023); O 1s at 539.9 eV in H2O gas (as given by Ozaki et al., 2016); Si 2p3/2 at 107.1 eV in SiH4 gas (our estimate from the 107.3 eV that Ozaki et al., 2016 give for Si 2p, which we take for the doublet's centre). ", "known_errors": "Our lab check was on OH, water and small molecules on oxides, half of them on TiO₂. r²SCAN missed 14 measured shifts between two lines of one element in one sample by 0.30 eV on average, or 11% of their mean size (HSE06 by 0.31 eV and PBEsol by 0.29 eV), and by 1.1 at most, and had the right sign in 14 of the 14 of 0.2 eV or more. It missed 4 distances between lines of unlike elements by 0.34 eV on average, or 0.16% (HSE06 by 0.26 eV and PBEsol by 0.53 eV), and by 0.5 at most. That met our own marks. It had no case like this one, with such a species on this sort of substrate, so these values' errors may be larger. A transition metal's own line in a compound is less sure: r²SCAN missed 6 measured shifts of Ti, Cr, Fe and Co between gases by 0.45 eV on average, or 18% (HSE06 by 0.30 eV). The scale of Hf is set in a metallic crystal, and carries over to other materials less well. On such scales r²SCAN's binding energies of gases were off from measurements by -0.1 to +0.1 eV for Sn, -1.2 to -0.3 eV for Ti, -1.1 to -0.3 eV for Cr, +0.3 to +0.4 eV for Fe and +0.2 to +0.9 eV for Co (at most 0.3%), and no other element was tested. A distance between such a line and another element's has that error too, and shifts between like compounds should be surer. On the molecules by which we chose the PAW files, r²SCAN's shifts differed on average from those of all-electron PySCF, whose whole core relaxes, by 0.04 eV for Hf (2%; 3 molecules; 0.25 eV in the final-state part alone), 0.09 eV for Cl (3%; 7 molecules; 0.03 eV in the final-state part alone), 0.04 eV for N (1%; 8 molecules; 0.02 eV in the final-state part alone), 0.03 eV for O (2%; 8 molecules; 0.05 eV in the final-state part alone) and 0.18 eV for Si (7%; 6 molecules; 0.11 eV in the final-state part alone). In tests on a few insulators and semiconductors, a line moved by 0.03 eV on average and 0.16 at most with the holes twice as far apart, at the same coverage (21 holes, in PBEsol); by 0.03 eV on average and 0.10 at most with a thicker slab (9 holes, in PBEsol); by 0.01 eV on average and 0.08 at most with a finer k-mesh (15 holes, in PBEsol); by 0.03 eV on average and 0.13 at most with a cutoff of 600 eV and exact projectors (9 holes, in r²SCAN). Between our thin slabs of one compound, the distance of the substrate's own lines from each other varies by up to about 0.4 eV (0.7 in SrTiO₃). No shift of a surface species from a free molecule was checked against measurements, and such a one also has the error of the face's vacuum level. The lines are for this coverage, and include the field of the species in the other cells. In three PBEsol tests outside metals, a quarter of the coverage moved a line by 0.14 to 0.37 eV, or 14 to 27% of the species' change to the vacuum level. A line also depends on its structure: bonds 0.02 Å shorter moved one molecule's Hf 4f by 0.22 eV.", "substrate": {"about": "Its own lines are of a hole on one atom near the clean slab's middle, which is only 5 Å under its outermost atoms, moved by their initial-state shifts to the mean of that element's atoms there.", "binding_energy_eV": {"Si 2p3/2": {"r²SCAN": 106.66, "HSE06": 106.7, "PBEsol": 106.46}, "N 1s": {"r²SCAN": 402.2, "HSE06": 402.26, "PBEsol": 402.29}, "O 1s": {"r²SCAN": 536.35, "HSE06": 536.32, "PBEsol": 536.35}}, "standard_deviation_of_those_atoms'_levels_in_r²SCAN_eV": {"Si": 0.25, "N": 0.28, "O": 0.31}, "electronic_permittivity_in_the_slab's_middle_in_r²SCAN": 3.3, "change_of_the_vacuum_level_from_the_clean_face's_in_r²SCAN_eV": 1.22}, "lines": [{"line": "Hf 4f7/2", "atom": "Hf1", "which_is": "Hf in HfCl4, bonded to 4 Cl, and to 2 N of the surface", "atoms_like_it_with_itself": 1, "bond_lengths_ang": {"Cl": [2.34, 2.35, 2.41, 2.43], "surface N": [2.38, 2.46]}, "height_over_the_clean_face's_outermost_heavy_atom_ang": 1.3, "binding_energy_eV": {"r²SCAN": 22.26, "HSE06": 22.25, "PBEsol": 21.8}, "shifts": [{"from": "free HfCl4's Hf bonded to 4 Cl", "eV": {"r²SCAN": -2.01, "HSE06": -2.02, "PBEsol": -2.09}, "initial-state_part_in_r²SCAN_eV": -1.04, "final-state_part_in_r²SCAN_eV": -0.97}], "in_r²SCAN": {"bader_charge_without_and_with_the_hole_e": [2.43, 2.43], "species'_gain_of_bader_electrons_with_the_hole": 0.22, "correction_for_the_hole's_images_already_included_eV": 3.08}}, {"line": "Cl 2p3/2", "atom": "Cl2", "which_is": "Cl in HfCl4, bonded to Hf", "atoms_like_it_with_itself": 4, "bond_lengths_ang": {"Hf": [2.34]}, "height_over_the_clean_face's_outermost_heavy_atom_ang": 2.6, "binding_energy_eV": {"r²SCAN": 203.63, "HSE06": 203.64, "PBEsol": 203.64}, "shifts": [{"from": "free HfCl4's Cl bonded to Hf", "eV": {"r²SCAN": -2.5, "HSE06": -2.51, "PBEsol": -2.49}, "initial-state_part_in_r²SCAN_eV": -1.62, "final-state_part_in_r²SCAN_eV": -0.88}], "in_r²SCAN": {"bader_charge_without_and_with_the_hole_e": [-0.6, 0.1], "species'_gain_of_bader_electrons_with_the_hole": 0.13, "range_of_the_like_atoms'_initial-state_shifts_from_this_one_eV": [0.0, 0.26], "correction_for_the_hole's_images_already_included_eV": 3.16}}, {"line": "N 1s", "atom": "N3", "which_is": "surface N bonded to 2 H and Si, and to Hf of the species", "atoms_like_it_with_itself": 2, "bond_lengths_ang": {"H": [1.02, 1.02], "Si": [1.77], "species Hf": [2.46]}, "height_over_the_clean_face's_outermost_heavy_atom_ang": 0.0, "binding_energy_eV": {"r²SCAN": 404.41, "HSE06": 404.47, "PBEsol": 404.34}, "shifts": [{"from": "the substrate's own line", "eV": {"r²SCAN": 2.21, "HSE06": 2.2, "PBEsol": 2.05}, "initial-state_part_in_r²SCAN_eV": 1.46, "final-state_part_in_r²SCAN_eV": 0.75}], "in_r²SCAN": {"bader_charge_without_and_with_the_hole_e": [-1.62, -1.44], "correction_for_the_hole's_images_already_included_eV": 2.89}}], "agreement_of_the_functionals": {"shifts_whose_sign_they_agree_on": 3, "shifts_whose_sign_they_disagree_on": 0, "their_mean_span": "0.09 eV, or 4% of the shifts' mean size"}, "clean_face's_top_atoms'_binding_energies_in_r²SCAN_eV": ["N bonded to H and 2 Si, 1.9 Å deep: 402.54", "N bonded to H and 2 Si, 1.5 Å deep: 403.23", "N bonded to 2 H and Si, 0.0 Å deep: 403.89", "N bonded to 3 Si, 2.8 Å deep: 402.23"], "structure": {"about": "In Å, with z along the outward normal. The atoms with lines are numbered, and the rest of the species and the slab's nearest atoms follow.", "cell_ang": [[10.922, 0.0, 0.0], [0.068, 10.791, 0.0], [0.0, 0.0, 25.0]], "atoms": ["Hf1 0.00 0.00 0.00", "Cl2 0.75 1.84 1.22", "N3 -0.77 -1.91 -1.34", "Cl 2.00 -1.33 0.15", "Cl -1.80 1.14 -1.17", "Cl -1.33 -1.04 1.64", "H -1.60 -2.17 -0.81", "H -0.06 -2.61 -1.09", "Si -1.06 -1.93 -3.08", "H -3.71 -0.11 -1.22", "N 1.16 0.95 -1.85", "H 3.34 -2.88 -1.11", "O -0.22 -0.65 -3.63", "O -0.48 -3.33 -3.67", "H 1.12 1.95 -1.64", "H 2.14 0.70 -1.77", "H -2.85 3.17 -2.96", "N -2.69 -1.89 -3.53", "O -4.58 -0.23 -1.62", "O 3.27 -3.52 -1.82", "Si 0.60 0.74 -3.50", "N -0.25 2.13 -4.15", "H -4.94 2.62 -1.63", "N -4.78 2.38 -2.60", "Si -4.93 0.71 -2.89"]}, "run_times": ["the ground state of a slab in VASP, in PBEsol and then r²SCAN and then HSE06, with its answer to a field (120 atoms): 1,085 s on 16 vCPUs (Intel Xeon).", "a core hole of a slab in VASP, in PBEsol and then r²SCAN and then HSE06, 3 runs (120 atoms): 472 to 862 s each on 16 vCPUs (AMD EPYC, Intel Xeon)."]}